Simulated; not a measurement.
{"formula": "Hf2Pd3", "space_group": "Cmcm", "property": "relaxed structure and formation energy", "method": {"name": "r²SCAN", "program": "dft", "known_error": "On alloys and other crystals with few anions or none in our tests, it missed measured formation enthalpies by 0.05 eV per atom and volumes by 1.5% on average. Its competing phases and elements may have used any of our builds. Put on one zero, their energies agreed within 0.13 meV per atom in nine of ten, but about one magnetic run in fifty ended in another state."}, "notes": ["A learned potential took the relaxation's first steps, and DFT finished it. No distortion of lower symmetry was looked for, except any that an order of spins or orbitals brings, so the crystal may be unstable against one.", "The values with spin–orbit coupling rest on a further run, with no atom moved. All the others leave it out.", "The hull is built from a list of measured and predicted phases of these elements, in the same method. Most of those were relaxed by a learned potential and then loosely by DFT, which in a few left the potential's cell as it was.", "In our tests the cohesive energies of 22 transition metals missed by 0.4 eV per atom on average, and a compound carries its elements' errors in proportion.", "The states at the Fermi level are averaged over about 0.1 eV.", "A label such as Pd1 counts that element's sites, in the structure's order.", "The formation energy is relative to hcp Hf and fcc Pd (ferromagnetic in r²SCAN, unlike the real metal; the moments lower that metal by about 10 meV per Pd atom)."], "structure": {"cell": {"a": 14.784, "b": 4.858, "c": 4.841}, "sites": [["Hf", "8g", 0.11, 0.2433, 0.25], ["Pd", "4c", 0, 0.7265, 0.25], ["Pd", "8g", 0.1966, 0.7393, 0.25]], "relaxed_in": "r²SCAN", "before_relaxation": {"source": "a calculated one from the Alexandria database", "space_group": "Cmcm", "cell": {"a": 14.833, "b": 4.886, "c": 4.881}, "sites": [["Hf", "8g", 0.1098, 0.2435, 0.25], ["Pd", "4c", 0, 0.7283, 0.25], ["Pd", "8g", 0.1963, 0.7401, 0.25]]}}, "values": {"formation_energy_eV_per_atom": -0.774, "energy_above_hull_meV_per_atom": 0, "cohesive_energy_eV_per_atom": 5.78, "band_gap_eV": 0.0, "states_at_fermi_level_per_eV_per_atom": 0.45, "unenhanced_sommerfeld_coefficient_mJ_per_K2_per_mol_of_atoms": 1.06, "density_g_per_cm3": 12.92, "volume_Å3_per_atom": 17.39, "magnetic_order": "none", "formation_energy_with_spin_orbit_eV_per_atom": -0.776, "band_gap_with_spin_orbit_eV": 0.0, "states_at_fermi_level_with_spin_orbit_per_eV_per_atom": 0.45, "dimensions_of_bonding": 3, "is_polar": false, "nearest_neighbours_Å": {"Hf–Pd": 2.73}, "neighbours": {"Hf": "9 Pd at 2.73 to 2.99 Å and 5 Hf (1 at 3.25, 2 at 3.38 and 2 at 3.48 Å)", "Pd1": "8 Hf (2 at 2.86, 4 at 2.92 and 2 at 2.99 Å) and 4 Pd (2 at 2.91 and 2 at 3.27 Å)", "Pd2": "5 Hf at 2.73 to 2.86 Å and 5 Pd (2 at 2.89, 2 at 2.90 and 1 at 2.91 Å)"}, "lowest_mixture_of_other_formulas": [{"formula": "Hf3Pd5", "space_group": "P4/mmm", "share_of_atoms": 0.8, "formation_energy_eV_per_atom": -0.797, "structure_is_by_analogy": true}, {"formula": "HfPd", "space_group": "Cmcm", "share_of_atoms": 0.2, "formation_energy_eV_per_atom": -0.684, "structure_is_from": "the Materials Project"}], "energy_above_that_mixture_meV_per_atom": 0}, "notes_on_the_results": {"notes": ["Another structure of this formula, one built by analogy in space group I4/mmm, lies 1 meV per atom above the crystal, which counts as a tie, and has nearly the same volume.", "The relaxed crystal is itself among the listed phases, one built by analogy with a form of Ti₂Pd₃.", "No lower state came from starting with parallel or opposed spins."]}, "run_times": {"relaxation_and_ground_state": ["The learned potential PET-MAD, first guess at the structure, which DFT may not use (10 atoms): 11 s on 4 vCPUs (AMD EPYC).", "r²SCAN single point, 9 runs (10 atoms): from 14 s (200 k-points, light settings) to 30 s (200 k-points, spin-polarised, light settings) on 4 vCPUs (AMD EPYC), summing to 3.1 min.", "r²SCAN single point, 3 runs (spin-polarised, light settings): from 11 s (10 atoms, 200 k-points) to 22 s (20 atoms, 96 k-points) on 16 vCPUs (AMD EPYC), summing to 53 s.", "r²SCAN relaxation, 2 runs (10 atoms): 13 s (216 k-points, 6 steps) and 13 s (480 k-points, 3 steps) on 16 vCPUs (AMD EPYC).", "r²SCAN single point with band energies (10 atoms, 280 k-points, bands at 238 k-points): 16 s on 16 vCPUs (AMD EPYC).", "r²SCAN single point with density of states (10 atoms, 100 k-points, 800-point k-mesh for the density of states): 12 s on 16 vCPUs (AMD EPYC).", "r²SCAN+SOC single point with density of states (10 atoms, 100 k-points, 800-point k-mesh for the density of states): 37 s on 16 vCPUs (AMD EPYC).", "Together these used 51 vCPU-minutes."]}}